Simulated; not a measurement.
{"material": "amorphous Si₆₄H₂₅C₁₁ at 2.160 g/cm³", "family": "covalent amorphous films", "design": {"base": "Si", "second": "H", "second_percent": 25, "third": "C", "third_percent": 11, "fourth": null, "fourth_percent": 0, "packing": 96}, "nominal_atomic_percent": {"C": 11.0, "H": 25.0, "Si": 64.0}, "method": "One cell of this glass, which learned potentials quenched from the melt and DFT then relaxed. One cell's values scatter about the glass's. Springs hindered gas molecules from forming while it was hot, and where there is Si they also hinder any O from bonding to C or H. The density is an input. So fast a quench leaves far more dangling bonds than a real film has, and the composition may really crystallise or unmix. VASP then calculated the cells in r²SCAN+rVV10 at one k-point, without spin. A cell counts as relaxed if no force is over 0.15 eV/Å. A learned potential proposes how the ions follow a strain or a field, and directions in which it slides are pinned. That can leave one cell's modulus a fifth too high. The moduli are Voigt's averages, an upper bound. Neighbours are counted within 0.4 Å of the sum of their covalent radii but not across four-membered rings, and their means are over the atoms other than hydrogen. The mean bond length averages each kind of bond's median, and leaves out bonds to hydrogen. The formation energy is from the elements' crystals and molecules, whose runs had their own cutoff and k-meshes, with no correction. The electrons' responses are plain r²SCAN's. The spectrum is of independent electrons on a finer mesh, with the empty bands raised by HSE06's shift. The index is at 633 nm, from ε∞ in a finite field, with that spectrum's dispersion. A defect's absorption can pull a cell's index below √ε∞.", "check_against_measurements": {"summary": "Against measurements on deposited films, at their measured densities, this method's mean error, and its root-mean-square error in a change, were: Young's modulus 15% high and 31% (9 cases, and 4 with no value); index 31% high and 76% (10 cases, and 7 with no value); dielectric constant κ 4% low and 23% (13 cases, and 1 with no value). Over amorphous materials of all sorts, they were 1% high and 2% for 50 bond lengths, and 1% high and 13% for 53 coordination numbers. The index did no better than predicting no change. No formation energy or thermal conductivity was compared.", "properties": {"Young's modulus": {"bar": "missed, with an error in a change of 31%, against a bar of 22% and 143% for predicting no change", "least_change_taken_as_resolved": "37%"}, "dielectric constant κ": {"bar": "missed, with an error in a change of 23%, against a bar of 15% and 40% for predicting no change", "least_change_taken_as_resolved": "27%"}, "mean bond length": {"bar": "missed, with an error in a change of 2.7% among films, against a bar of 2% and 22% for predicting no change", "least_change_taken_as_resolved": "4%"}, "mean coordination number": {"bar": "missed, with an error in a change of 13% (15% among films), against a bar of 10% and 69% for predicting no change", "least_change_taken_as_resolved": "17%"}}, "failed": {"refractive index": "an error in a change of 76%, against a bar of 3.5% and 18% for predicting no change"}}, "caution": "Some of these results are doubtful; see the notes after them.", "atoms_in_the_cell": {"C": 13, "H": 30, "Si": 76}, "density_g_per_cm3": 2.16, "youngs_modulus_gpa": 98.796, "mean_coordination": 3.955, "mean_bond_length_angstrom": 2.266, "formation_energy_ev_per_atom": 0.168, "pressure_gpa": 1.699, "bulk_modulus_gpa": 67.014, "shear_modulus_gpa": 39.383, "failures": [], "structure_from_the_learned_potential": {"cubic_cell_side_angstrom": 12.129, "positions_angstrom": {"C": [[8.282, 9.675, 1.845], [11.749, 0.667, 10.427], [4.787, 10.701, 10.574], [0.254, 11.058, 1.128], [10.903, 9.997, 9.804], [0.734, 10.557, 12.104], [6.872, 0.631, 0.557], [9.003, 10.418, 0.725], [3.566, 10.76, 0.662], [8.383, 8.167, 1.664], [4.873, 10.416, 12.096], [1.798, 11.026, 9.15], [2.718, 8.612, 10.792]], "H": [[11.02, 0.761, 11.233], [3.694, 10.837, 1.744], [11.265, 0.971, 9.497], [10.058, 10.473, 10.315], [8.916, 1.156, 11.091], [7.072, 1.498, 2.623], [9.153, 11.476, 0.943], [1.496, 0.986, 0.508], [9.375, 7.945, 1.272], [11.594, 11.821, 1.112], [1.951, 8.518, 1.271], [5.652, 0.106, 3.995], [6.988, 0.194, 11.697], [7.572, 1.452, 0.675], [11.979, 0.863, 7.333], [0.425, 1.371, 10.63], [8.442, 10.355, 11.916], [7.091, 12.004, 1.302], [5.676, 11.015, 0.375], [0.553, 8.466, 9.381], [10.727, 10.227, 8.746], [11.496, 8.353, 4.655], [4.462, 1.372, 2.474], [5.684, 10.282, 10.108], [8.318, 7.63, 2.617], [3.21, 11.743, 0.33], [9.984, 9.974, 0.553], [5.857, 0.987, 0.708], [6.462, 5.657, 7.119], [7.233, 9.991, 1.907]], "Si": [[3.514, 5.337, 12.032], [4.315, 8.089, 2.728], [7.922, 5.374, 7.335], [1.396, 4.204, 7.663], [9.368, 11.531, 6.773], [5.474, 7.076, 9.32], [4.107, 7.227, 6.059], [5.818, 7.238, 4.439], [5.075, 2.085, 6.729], [11.773, 4.559, 11.375], [3.042, 10.607, 5.9], [5.453, 4.066, 12.062], [7.198, 7.313, 0.517], [6.174, 10.332, 7.477], [4.674, 3.529, 8.547], [6.042, 4.917, 3.815], [7.921, 8.342, 4.967], [10.452, 5.371, 4.678], [8.203, 9.452, 6.951], [0.667, 10.589, 2.938], [9.028, 9.906, 3.554], [9.286, 6.792, 6.068], [1.909, 7.538, 5.145], [10.938, 6.944, 7.757], [8.372, 7.657, 10.547], [11.717, 6.9, 11.575], [1.362, 7.518, 10.245], [2.58, 9.414, 3.873], [10.57, 8.115, 9.927], [8.26, 3.155, 6.641], [8.867, 4.176, 0.798], [10.423, 1.591, 4.115], [4.814, 0.381, 9.872], [9.996, 5.409, 2.407], [6.536, 2.983, 5.151], [6.376, 5.145, 10.236], [1.922, 3.834, 11.219], [10.12, 3.88, 9.849], [0.053, 3.677, 1.368], [11.181, 8.965, 3.327], [6.856, 5.051, 1.522], [11.214, 4.401, 7.766], [2.708, 0.558, 8.743], [2.223, 9.51, 0.198], [1.242, 10.323, 7.433], [8.514, 5.529, 9.574], [8.813, 12.058, 4.554], [4.1, 7.421, 11.143], [1.984, 1.725, 4.671], [2.027, 3.967, 5.373], [10.352, 3.351, 5.755], [5.978, 2.472, 10.389], [0.661, 5.635, 4.553], [0.272, 11.052, 10.35], [4.242, 5.814, 7.879], [2.492, 2.863, 9.187], [3.303, 2.256, 2.775], [0.884, 7.976, 7.178], [3.787, 4.371, 3.688], [3.207, 0.752, 6.384], [3.301, 9.9, 9.594], [4.173, 9.229, 7.386], [10.189, 2.936, 2.205], [8.484, 2.145, 10.077], [11.461, 7.164, 1.755], [5.252, 8.6, 0.593], [11.717, 11.738, 6.551], [6.838, 1.006, 3.983], [0.189, 0.286, 4.365], [6.171, 0.436, 7.966], [2.039, 6.297, 8.401], [8.35, 1.191, 7.97], [1.906, 2.35, 0.918], [3.209, 6.017, 2.137], [0.948, 5.659, 2.308], [7.136, 8.679, 8.89]]}}, "structure_relaxed_by_dft": {"cubic_cell_side_angstrom": 12.129, "positions_angstrom": {"C": [[8.301, 9.606, 1.819], [11.766, 0.786, 10.384], [4.775, 10.794, 10.566], [0.249, 11.097, 1.13], [10.982, 10.107, 9.763], [0.698, 10.618, 12.078], [7.148, 0.513, 0.544], [9.121, 10.319, 0.745], [3.465, 10.872, 0.611], [8.272, 8.096, 1.586], [4.808, 10.561, 12.101], [1.82, 11.084, 9.115], [2.685, 8.667, 10.767]], "H": [[11.066, 0.881, 11.222], [3.548, 10.987, 1.7], [11.228, 1.039, 9.463], [10.123, 10.529, 10.31], [8.976, 1.317, 11.099], [6.597, 1.054, 2.654], [9.364, 11.349, 1.019], [1.535, 1.029, 0.404], [9.289, 7.75, 1.406], [11.644, 11.917, 1.163], [1.936, 8.566, 1.251], [5.549, 12.057, 4.482], [7.283, 0.102, 11.671], [7.991, 1.152, 0.802], [11.944, 0.882, 7.271], [0.425, 1.529, 10.528], [8.588, 10.35, 11.915], [7.096, 11.836, 1.267], [5.562, 11.218, 0.389], [0.522, 8.454, 9.388], [10.768, 10.347, 8.71], [11.495, 8.322, 4.668], [4.414, 1.315, 2.558], [5.69, 10.356, 10.13], [7.891, 7.536, 2.448], [3.089, 11.836, 0.236], [10.065, 9.788, 0.582], [6.225, 1.093, 0.593], [6.465, 5.58, 7.083], [7.27, 9.994, 1.845]], "Si": [[3.548, 5.413, 12.039], [4.366, 8.102, 2.708], [7.893, 5.282, 7.417], [1.379, 4.247, 7.664], [9.324, 11.494, 6.754], [5.602, 7.071, 9.482], [4.161, 7.184, 6.151], [5.825, 7.197, 4.442], [5.009, 2.12, 6.695], [11.779, 4.58, 11.387], [3.023, 10.589, 5.886], [5.434, 4.039, 12.096], [7.262, 7.717, 0.085], [6.133, 10.442, 7.351], [4.648, 3.52, 8.535], [5.975, 4.809, 3.927], [7.952, 8.224, 4.917], [10.402, 5.267, 4.623], [8.107, 9.446, 6.834], [0.658, 10.521, 2.913], [9.034, 9.802, 3.542], [9.263, 6.668, 6.073], [1.962, 7.466, 5.159], [10.947, 6.975, 7.691], [8.509, 7.968, 10.263], [11.672, 6.926, 11.58], [1.342, 7.535, 10.27], [2.586, 9.373, 3.879], [10.716, 8.22, 9.834], [8.274, 3.094, 6.654], [8.818, 3.855, 0.741], [10.383, 1.532, 4.137], [4.819, 0.466, 9.852], [9.745, 5.314, 2.376], [6.555, 2.884, 5.161], [6.752, 5.724, 11.144], [1.952, 3.906, 11.204], [10.109, 4.002, 9.844], [0.079, 3.667, 1.379], [11.178, 8.883, 3.317], [6.827, 4.176, 1.825], [11.202, 4.435, 7.756], [2.712, 0.615, 8.698], [2.181, 9.567, 0.175], [1.224, 10.335, 7.416], [8.486, 5.658, 9.648], [8.771, 11.975, 4.521], [4.097, 7.529, 11.163], [1.894, 1.707, 4.666], [1.954, 3.965, 5.372], [10.368, 3.294, 5.77], [5.98, 2.582, 10.32], [0.607, 5.619, 4.5], [0.303, 11.172, 10.323], [4.318, 5.825, 8.053], [2.475, 2.894, 9.171], [3.256, 2.224, 2.789], [0.901, 7.975, 7.142], [3.712, 4.348, 3.704], [3.185, 0.747, 6.335], [3.316, 9.95, 9.576], [4.188, 9.249, 7.387], [10.253, 2.869, 2.237], [8.485, 2.24, 10.053], [11.325, 7.048, 1.761], [5.259, 8.771, 0.56], [11.677, 11.719, 6.547], [6.695, 0.808, 4.096], [0.147, 0.215, 4.35], [6.129, 0.504, 7.924], [2.064, 6.327, 8.424], [8.341, 1.158, 7.986], [1.927, 2.376, 0.879], [3.214, 6.054, 2.15], [0.948, 5.669, 2.255], [7.024, 8.821, 8.794]]}}, "notes_on_the_results": {"known_limit": "A later test found that the cells of amorphous Si₆₄H₂₅C₁₁ at 2.160 g/cm³ (a packing of 96) have partly unmixed. On average, Si is 91% of the atoms in a cell's richer half and 45% in the other, where a random mix would give about 71% and 57%. The means over the cells may therefore depend on their size, and needn't be a uniform film's. "}, "run_times": ["melt and quenches on learned NEPs in LAMMPS, and an anneal on PET-MAD-S 1.6, 6 runs (119 to 122 atoms): 6,171 to 6,600 s each on 4 vCPUs (AMD EPYC).", "r²SCAN+rVV10 relaxation in VASP, 6 runs (119 to 122 atoms): 599 to 1,313 s each on 16 vCPUs (AMD EPYC).", "r²SCAN response to a field in VASP, 4 runs (119 to 122 atoms): 1,068 to 3,599 s each on 16 vCPUs (AMD EPYC, Intel Xeon).", "r²SCAN+rVV10 force constants in VASP, 4 runs (119 to 122 atoms): 490 to 990 s each on 16 vCPUs (AMD EPYC, Intel Xeon).", "r²SCAN+rVV10 elastic constants in VASP, 6 runs (119 to 122 atoms): 852 to 1,840 s each on 16 vCPUs (AMD EPYC, Intel Xeon).", "HSE06 levels in VASP, 4 runs (119 to 122 atoms): 110 to 163 s each on 16 vCPUs (AMD EPYC, Intel Xeon).", "r²SCAN optical spectrum in VASP, 4 runs (119 to 122 atoms): 486 to 1,027 s each on 16 vCPUs (AMD EPYC)."]}